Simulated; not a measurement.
{"formula": "BaSnI4", "space_group": "C2/m", "property": "band gap", "method": {"name": "HSE06, without phonons or spin–orbit coupling, but for the values that name the coupling", "program": "dft", "known_error": "In our tests on 31 oxides and halides of Zn, Cd, Ga, In, Ge, Sn or Sb, HSE06's gap was nearly always narrower than the measured one, by 0.55 eV on average."}, "notes": ["HSE06's band edges were sought on its k-mesh, at points where the ground state's bands lie at or near their edges, and where its own levels pointed to a narrower gap. So a place that symmetry doesn't fix is usually taken from those bands, and is only rough.", "The change that spin–orbit coupling makes to the gap is from HSE06 made self-consistent with it.", "Coordinates of k are in the reciprocal axes of the conventional cell."], "structure": {"cell": {"a": 16.257, "b": 4.757, "c": 8.39, "beta": 121.74}, "sites": [["Ba", "2a", 0, 0, 0], ["Sn", "2d", 0, 0.5, 0.5], ["I", "4i", 0.1299, 0, 0.4839], ["I", "4i", 0.3675, 0, 0.0565]], "relaxed_in": "r²SCAN+rVV10", "starting_structure": "a calculated one from the Alexandria database"}, "values": {"band_gap_eV": 2.75, "gap_type": "indirect", "valence_top_at": "near k = (0.02, 0.33, 0.02)", "conduction_bottom_at": "zone-boundary point k = (1, 0, 0)", "least_direct_gap_eV": 3.0, "least_direct_gap_at": "zone-boundary point k = (1, 0, −0.5)", "band_gap_with_spin_orbit_eV": 2.61, "least_direct_gap_with_spin_orbit_eV": 2.83}, "ground_state": {"method": "r²SCAN+rVV10", "program": "dft", "energy_above_hull_meV_per_atom": 66, "band_gap_eV": 2.34, "band_gap_with_spin_orbit_eV": 2.21, "magnetic_order": "none"}, "run_times": {"this_property": ["HSE06 single point with band energies, 2 runs (6 atoms): 21 s (16 k-points, bands at 3 k-points) and 42 s (45 k-points, bands at 7 k-points) on 16 vCPUs (Intel Xeon).", "HSE06+SOC single point with band energies (6 atoms, 16 k-points, bands at 3 k-points): 1.7 min on 16 vCPUs (Intel Xeon).", "Together these used 43 vCPU-minutes."]}}